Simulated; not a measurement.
{"material": "amorphous In₇₂Ga₁₂Sn₉Zn₇ oxide", "nominal_atomic_percent": {"Ga": 4.78, "In": 28.69, "O": 60.16, "Sn": 3.59, "Zn": 2.79}, "how_its_cells_were_made": "The learned potential PET-MAD-S 1.6 cooled 6 melts of about 100 atoms (starting temperature 3200 to 3400 K) at 71 to 220 K/ps, with its pressure corrected to DFT's, to 45% of their starting temperature, and then to 300 K in a few ps. VASP, in r²SCAN+rVV10 without spin, then relaxed each glass's atoms and volume at 0 K. Springs kept the hot anions from pairing. So fast a quench leaves more disorder than a real glass has, and the composition may really crystallise or unmix.", "cell": "Number 4 of 6. One cell's values scatter about the glass's.", "atoms_in_the_cell": {"Ga": 5, "In": 29, "O": 60, "Sn": 3, "Zn": 3}, "structure": {"method": "A learned potential's quench, last relaxed in r²SCAN+rVV10 by our DFT code.", "cubic_cell_side_angstrom": 11.026, "positions_angstrom": {"Ga": [[2.96, 2.78, 2.85], [10.87, 8.17, 10.99], [7.55, 4.7, 7.16], [3.25, 3.05, 5.79], [3.57, 10.59, 10.84]], "In": [[10.52, 3.16, 1.3], [5.34, 5.03, 10.0], [5.03, 5.6, 2.37], [2.13, 8.86, 5.56], [1.91, 9.49, 2.78], [7.9, 7.34, 9.33], [6.21, 1.25, 6.78], [8.37, 5.67, 1.09], [8.08, 6.37, 4.15], [0.42, 0.7, 10.01], [9.71, 9.33, 4.19], [5.53, 8.65, 4.41], [6.45, 8.45, 1.26], [3.02, 7.67, 0.12], [0.64, 3.26, 8.04], [10.23, 6.56, 6.49], [10.61, 9.53, 7.85], [4.64, 9.01, 7.83], [9.07, 10.72, 0.77], [6.66, 10.7, 9.67], [7.6, 9.36, 6.67], [1.94, 6.64, 8.28], [0.14, 3.3, 4.43], [5.7, 1.94, 0.9], [6.35, 3.32, 4.24], [8.14, 2.74, 9.67], [9.22, 1.42, 6.84], [2.9, 0.64, 8.02], [5.01, 0.36, 3.72]], "O": [[7.75, 1.08, 10.91], [10.64, 1.13, 0.77], [7.76, 1.9, 5.26], [9.09, 4.0, 11.02], [1.94, 6.19, 1.37], [6.16, 3.16, 10.32], [1.63, 3.31, 1.69], [10.67, 2.76, 6.3], [6.54, 1.78, 2.82], [9.61, 6.86, 10.62], [2.47, 9.61, 0.89], [10.19, 5.23, 2.11], [5.81, 7.91, 6.37], [4.07, 4.12, 3.51], [7.79, 0.21, 7.91], [10.06, 2.09, 8.88], [0.77, 0.16, 8.03], [6.98, 4.85, 2.83], [9.11, 8.05, 7.68], [10.39, 9.8, 10.17], [7.49, 2.9, 7.67], [6.04, 10.53, 5.54], [0.79, 3.96, 10.16], [3.91, 9.04, 9.79], [4.67, 7.36, 1.37], [7.81, 8.38, 4.8], [2.03, 7.52, 3.83], [2.53, 0.89, 10.09], [0.1, 8.31, 1.8], [0.35, 5.36, 7.86], [3.93, 1.4, 2.19], [8.83, 5.26, 5.78], [5.27, 0.02, 0.19], [4.26, 4.27, 0.76], [6.74, 6.36, 10.85], [8.56, 5.39, 8.56], [3.41, 7.33, 7.06], [6.36, 4.84, 5.65], [3.25, 5.75, 9.81], [3.14, 10.04, 6.86], [5.88, 5.54, 8.06], [4.83, 2.12, 5.38], [1.26, 7.68, 9.94], [8.95, 10.62, 2.8], [7.77, 9.25, 10.94], [5.98, 9.76, 2.75], [7.89, 7.31, 2.29], [0.99, 5.14, 4.27], [3.32, 4.85, 6.12], [6.61, 8.86, 8.59], [5.03, 0.36, 8.3], [10.16, 7.23, 4.36], [0.74, 7.99, 6.94], [0.7, 9.94, 4.36], [9.78, 2.58, 3.15], [2.55, 2.59, 7.46], [9.53, 10.37, 6.14], [4.74, 6.65, 4.28], [2.1, 2.43, 4.46], [3.59, 9.78, 4.11]], "Sn": [[2.32, 4.58, 0.27], [0.44, 6.55, 2.89], [4.92, 6.08, 6.35]], "Zn": [[10.2, 5.21, 9.67], [2.85, 5.71, 4.36], [8.4, 1.25, 3.54]]}}, "density": {"method": "The volume that VASP's r²SCAN+rVV10 gave after the learned potential's quench.", "known_error": "It was 4% from the measured density (root mean square) in 45 oxide glasses and dense films.", "g_per_cm3": 6.43}, "thermal_conductivity": {"method": "Calculated by the harmonic theory of Allen and Feldman, in r²SCAN+rVV10 without spin, by our plane-wave PAW DFT code. That relaxed the cell's atoms again at its volume, to 0.003 eV/Å, and found its force constants by perturbation theory, at 500 eV and Γ. They were interpolated to 4×4×4 wavevectors, with the long-ranged forces of the Born charges. A mode's diffusivity sums its couplings to the others by the heat flux, and we gave that sum's delta function a Gaussian's standard deviation of 0.98 meV, which is four spacings of the lower half of the modes. The modes have Bose–Einstein statistics, and the structure is frozen at every temperature. Anharmonicity, the long free paths of sound waves, any electrons' heat and a film's interfaces are left out.", "known_error": "It usually reads low, and it failed its check on films. For about 55 bulk oxide glasses at room temperature, it gave a median 0.8 of the measured value, and 0.65 to 1.1 for eight in ten. About a quarter of those were measured as diffusivities, which we multiplied by our own heat capacities. For 19 oxide and nitride films the median was 0.8 too, but that range was 0.5 to 1.6, and it predicted the changes between one laboratory's films no better than assuming none. In–Zn and In–Ga–Zn oxides read 0.45 to 0.75, and no oxide of Hf or Zr could be checked. Other temperatures are nearly unchecked, and the cold values can be much lower still, as Si₃N₄'s was at 100 K.", "at_300_k_w_per_m_k": 0.737, "along_x_y_and_z_at_300_k_w_per_m_k": [0.758, 0.648, 0.804], "by_temperature_w_per_m_k": {"100 K": 0.432, "150 K": 0.557, "200 K": 0.64, "250 K": 0.697, "300 K": 0.737, "400 K": 0.784, "500 K": 0.81, "600 K": 0.825}}, "dielectric_response": {"method": "Perturbation theory in r²SCAN+rVV10 by our DFT code, on a shifted 2×2×2 mesh, with the ions' part from the harmonic modes at Γ. One soft mode can dominate that part in a cell.", "known_error": "These weren't themselves checked against measurements. In 356 oxide cells both constants were a median 2% above those of a method in VASP, whose static constant erred by about 25% against measured oxides. That one was 1.6 to 1.8 times too high for five of nine films with much La or Zr, and only 0.4 to 0.6 of the four highest measured constants, those of Nb₂O₅, SrTa₂O₆, LaLuO₃ and a bismuth borate.", "electronic_dielectric_constant": 4.28, "static_dielectric_constant": 17.2, "mean_born_charges_e": {"Ga": 2.93, "In": 3.22, "O": -2.1, "Sn": 3.88, "Zn": 2.15}}, "notes_on_the_results": {"remarks": ["2 of the 6 melts showed Bragg peaks at first, and ended amorphous only when cooled again, faster."]}, "run_times": ["r²SCAN+rVV10 relaxation, perturbation theory with a field and Allen–Feldman sums in our DFT code (100 atoms): 738 s on 16 vCPUs (AMD EPYC)."]}